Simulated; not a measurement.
{"formula": "Nb2SnC", "space_group": "P6_3/mmc", "property": "the elastic constants, and the bulk, shear and Young's moduli", "method": {"name": "small strains, starting from the crystal as relaxed in optB88-vdW", "program": "VASP 6.6.1", "run_in": "optB88-vdW", "as_run": ["VASP strained the relaxed crystal, in optB88-vdW."], "in_general": "The cell is strained slightly along each independent direction, its atoms are relaxed, and the elastic constants are read from the stresses, in the ground state's own method and magnetic order. The moduli are Hill's means for a dense polycrystal at 0 K. They say how a perfect crystal gives at first, and nothing of when it yields or breaks. Our DFT code, VASP or ABINIT gives the forces and stresses, and our own scripts fit the constants to them. Outside our DFT code they also relax the atoms, and they correct VASP's stress for its cutoff."}, "notes": ["VASP strained the relaxed crystal, in optB88-vdW."], "values": {"bulk_modulus_in_GPa": 162, "shear_modulus_in_GPa": 79, "Young's_modulus_in_GPa": 203}, "structure": {"cell": {"a": 3.282, "c": 13.792}, "sites": [["Nb", "4f", "1/3", "2/3", 0.5825], ["Sn", "2c", "1/3", "2/3", 0.25], ["C", "2a", 0, 0, 0]], "relaxed_in": "optB88-vdW", "starting_structure": "a calculated one from the Materials Project"}, "notes_on_the_results": {"notes": ["Elastic constants in GPa (atoms relaxed under strains of about 2%, x along a and y in the plane of a and b): C₁₁ = 249, C₁₂ = 99.7, C₁₃ = 129, C₃₃ = 249, C₄₄ = 99.3.", "A polycrystal, by Hill's mean: bulk modulus 162 GPa, shear modulus 78.7 GPa, Young's modulus 203 GPa, Poisson's ratio 0.29."]}, "run_times": {"this_calculation": ["The learned potential PET-OMat, finite-difference Hessian to precondition DFT's relaxation, 4 runs (8 atoms): 8 to 9 s each on 4 vCPUs (AMD EPYC), summing to 35 s.", "VASP, optB88-vdW relaxation in a fixed cell for the elastic constants, 4 runs (8 atoms, 2,205 k-points, 3 steps): 6.7 to 60 min each on 16 vCPUs (AMD EPYC), summing to 2.1 h.", "Together these used 34 vCPU-hours."]}}